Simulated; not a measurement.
{"formula": "Y2(CN2)3", "space_group": "R-3c", "property": "point defect", "of": {"defect": "Zr on Y's site"}, "method": {"name": "r²SCAN supercell at one k-point, searched from several starting structures in PBEsol, corrected for its size, and set against HSE06's band edges", "program": "VASP 6.6.1, with our DFT code for the band edges and the permittivity, and pydefect 0.10.1 for the correction"}, "notes": ["Charges from +1 to −3 were calculated, in a supercell of 66 atoms whose images lie 10.6 Å apart. There, at one mean-value k-point, away from Γ, VASP relaxed 22 defect structures with PBEsol, and then, with r²SCAN, the best at each charge that the defect held. A relaxation stops, often at its first step in the second functional, once it is predicted to gain under 4 meV more in the first or 8 meV in the second, and that gain is counted. One that runs out of steps may have up to 50 meV left. The size correction (after Kumagai and Oba) uses a static permittivity of 6.0 to 12.7 by axis.", "The remaining notes are on the crystal's structure and ground state.", "The gap in r²SCAN is typically 20 to 30% too narrow, by our tests."], "caution": "Some of these results are doubtful; see the notes after them.", "structure": {"cell": {"a": 6.451, "c": 29.738}, "sites": [["Y", "12c", 0, 0, 0.1635], ["C", "18e", 0.2926, 0, 0.25], ["N", "36f", 0.0065, 0.4143, 0.9553]], "relaxed_in": "r²SCAN", "starting_structure": "a calculated one from the Materials Project"}, "values": {"host_band_gap_eV": 5.22, "stable_charges": [1, 0, -1, -2, -3], "transition_levels": [{"charges": "+1/0", "above_valence_band_eV": 3.86, "below_conduction_band_eV": 1.36}, {"charges": "0/-1", "above_valence_band_eV": 4.15, "below_conduction_band_eV": 1.08}, {"charges": "-1/-2", "above_valence_band_eV": 4.71, "below_conduction_band_eV": 0.51}, {"charges": "-2/-3", "above_valence_band_eV": 5.03, "below_conduction_band_eV": 0.19}], "formation_energy_with_fermi_level_at_valence_band_top_eV": {"+1": -1.21, "0": 2.65, "-1": 6.8, "-2": 11.52, "-3": 16.55}, "formation_energy_with_fermi_level_in_mid_gap_eV": 1.4, "growth_for_these_energies": {"chemical_potentials_from_elements_at_0_K_eV": {"Zr": -3.55, "Y": -3.33}, "in_equilibrium_with": ["elemental C", "solid YN from the Materials Project", "solid YZr₄N₆ from Alexandria"]}, "unpaired_electrons": {"+1": 0, "0": 1, "-1": 0, "-2": 1, "-3": 0}, "capture_of_a_carrier": {"charge_before": 0, "captures": "hole", "zero_phonon_line_eV": 3.86, "relaxation_energy_eV": 0.65, "mean_phonon_energy_meV": 105, "huang_rhys_factor": 6.2, "classical_barrier_to_nonradiative_capture_eV": 3.98, "emission_peak_if_radiative_eV": 3.21, "emission_width_at_300_K_eV": 0.63}}, "ground_state": {"method": "r²SCAN", "program": "our DFT code", "energy_above_hull_meV_per_atom": 7, "magnetic_order": "none"}, "notes_on_the_results": {"notes": ["Aligned by the mean electrostatic potential, HSE06's valence-band top lies 0.50 eV below r²SCAN's, and its conduction-band bottom 0.30 eV above r²SCAN's, whose gap is 4.42 eV with the supercell's settings. Unless it is said below, a deep level stays put while those edges move, so its depth changes by that edge's shift.", "At a charge of +1, it has 6 N at 2.17 to 2.24 Å, where Y had 6 N at 2.34 to 2.39 Å. At a charge of 0, with one unpaired electron and 67% of the atoms' spin on one Zr, it has 6 N at 2.23 to 2.31 Å, where Y had 6 N at 2.34 to 2.39 Å. At a charge of −1, it has 6 N at 2.16 to 2.55 Å and 1 C at 2.26 Å, where Y had 6 N at 2.34 to 2.39 Å, and lies 0.4 Å off the site. At a charge of −2, with one unpaired electron and 60% of the atoms' spin on one Zr, it has 5 N at 2.15 to 2.41 Å and 1 C at 2.22 Å, where Y had 6 N at 2.34 to 2.39 Å (of which 1 N is now 2.67 Å away), and lies 0.5 Å off the site. At a charge of −3, it has 5 N at 2.03 to 2.43 Å and 1 C at 2.27 Å, where Y had 6 N at 2.34 to 2.39 Å (of which 1 N is now 2.61 Å away), and lies 0.4 Å off the site.", "By these energies the crystal can't form from N₂ at 1000 K and 1 bar (−1.03 eV for N), so the growth that needs the least of that gas is taken, whether or not it is the best.", "At a charge of 0 the defect can capture a hole from the valence-band top, which frees 3.86 eV. The atoms then move, by 1.6 amu^½ Å in mass-weighted distance, and give 0.65 eV to phonons, so the emission peaks at 3.21 eV. Of that relaxation, 0.31 eV is the correction for the cell's size, mostly for the ions' polarisation beyond it. The motion and its forces are only those within the cell. By the forces that set off that motion, the phonons' mean energy is 105 meV, and so the Huang–Rhys factor is 6.2. That makes the band 0.61 eV wide at half its height in the cold, and 0.63 eV at 300 K. The two states' parabolas cross 4.0 eV up, which is the classical barrier to capture without light. Any error in HSE06's gap passes into these energies. Stiff modes rule the phonons' mean energy, so the Huang–Rhys factor is a lower bound. This isn't the light of a transition within Zr's own d or f shells, which wasn't calculated. The hole is taken from its band's edge, though by this method it first traps itself in this crystal, by 0.54 eV, which would lower the zero-phonon line by as much. In our tests in GaN, this method's emission peaks were 0.15 to 0.9 eV too low.", "Where Zr has a partly filled d or f shell, its levels are less sure, since r²SCAN misplaces such a shell. That near the conduction-band bottom, and at so high a charge, (−2/−3) may not lie in the gap at all, given the error of the correction for the cell's size.", "With the Fermi level less than 1.21 eV above the valence-band top its energy is below zero, so it would form until it had pushed the Fermi level back.", "The level (−2/−3) lies inside r²SCAN's own conduction band, and would leave the gap if it moved with that edge to HSE06's. Each charge's spin was chosen at a k-point that splits degenerate levels, and in PBEsol unless another came close there, so a higher one may be the true one. Only the nearest neighbours are listed, so longer bonds may be left out. HSE06 often makes so wide a gap too narrow, by a few tenths of an eV or, in the widest, by over 2 eV, so levels may lie further from one edge or both than is given, and one just inside the true gap may be missed. The edges' error also passes into the formation energies of charged states, and of those with a shallow or localised carrier.", "The remaining notes are on the crystal's structure and ground state.", "The crystal lies 7 meV per atom above another structure of this formula, one built by analogy with a form of Tm₂C₃N₆, in space group C2/m."], "on_the_method": {"known_error": "Twenty donors' levels were 0.15 eV from measured ones on average, but the seven deeper than 0.1 eV were 0.4 off and the worst 1.4; formation energies were 0.5 eV off for Schottky and Frenkel pairs, nearly all in halides, and a like calculation of neutral oxygen vacancies was 0.8 eV off."}}, "run_times": {"this_property": ["Our DFT code, r²SCAN single point (22 atoms, 36 k-points): 7 s on 4 vCPUs (AMD EPYC).", "Our DFT code, HSE06 single point with band energies (22 atoms, 25 k-points, bands at 4 k-points): 77 s on 16 vCPUs (AMD EPYC).", "Our DFT code, r²SCAN single point with band energies (22 atoms, 64 k-points, bands at 4 k-points): 10 s on 4 vCPUs (AMD EPYC).", "Our DFT code, r²SCAN DFPT Γ-point phonons, permittivity and Born charges with their ground state (22 atoms, 36 k-points, further k-points of its own for the field's response): 47 s on 16 vCPUs (Intel Xeon).", "pydefect, finite-size charge corrections, 26 runs: 2 to 4 s each on 4 vCPUs, summing to 60 s.", "Its runs, timed or not, include those on the perfect crystal, and any on an element, but not those behind its hull of competing phases."]}}